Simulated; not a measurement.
{"material": "YB₁₂ on SiGe(110)", "family": "metallic compounds on silicon and germanium", "design": {"semiconductor": "SiGe", "face": "(110)", "contact": "YB12"}, "name": "YB₁₂ on SiGe(110)", "semiconductor": "SiGe", "semiconductor_face": "(110)", "contact": "YB12", "contact_structure": "relaxed from COD 2310102", "contact_space_group": "Fm-3m", "spin": "none, so any magnetic order is left out", "terminating_element": null, "segregated_element": null, "method": "Periodic cells of alternating semiconductor and contact, each with two interfaces and its own orientation of the contact, which takes the strain. The learned potential PET-MAD chose each cell's endings and arrangement. Our DFT code then relaxed all but the semiconductor's middle in r²SCAN (PAW, 480 eV). A barrier joins r²SCAN's Fermi level to the bulk's HSE06 band edges through the electrostatic potential in that middle, with spin–orbit coupling in the valence edge. It and the interface energy are means of the cell's two interfaces. The interface energy is against the bulk semiconductor and the strained contact, whose strain energy is the learned potential's, at the chemical potentials given, and against the pure element for any added atoms. A relaxation has settled once its forces are under 0.12 eV/Å and the next step promises under 0.03 eV, or once they are under 0.35 eV/Å and two steps have gained under 0.03 eV.", "check_against_measurements": {"summary": "This method failed its comparison with measurements on such contacts. Against published barriers of 12 compound contacts on Si and Ge, half of them sputtered nitrides and most with one reading, it was 0.30 eV off (root mean square). The difference between two contacts was 0.36 eV off, which is worse than the 0.26 eV of predicting none, and had the right sign in only 7 of 18 pairs that differ by 0.2 eV or more. Three of the nitrides, including the worst miss, had an amorphous layer at the interface, which the calculation lacks, but it fails without them too. SiGe and interface energies are unchecked. So these values are this method's, and aren't known to be a real contact's.", "properties": {}}, "notes": ["every interface is clean and at 0 K; the search lets the outer 3 to 4 Å of each crystal mix, which for a reactive metal can take up most or all of the contact, as that may be only 11 Å thick", "the search is short and can miss the lowest arrangement, and the barriers have no image lowering or band bending", "the k-mesh is shifted to leave out the zone's centre, so states at a band's very edge aren't sampled; a negative barrier means that the Fermi level lies in the band, and its size is rough", "VASP supplied the band edges' small steps from the k-mesh to the true extrema, and the spin–orbit shift", "SiGe is an ordered crystal, which stands for the alloy with equal parts"], "caution": "Some of these results are doubtful; see the notes after them.", "electron_barrier_eV": 0.83, "hole_barrier_eV": 0.2, "hse06_band_gap_eV": 1.03, "interface_energy_J_per_m2": 1.33, "values_are": "means over the cells", "cells_without_a_result": 0, "barrier_standard_error_eV": 0.08, "barrier_standard_error_is": "from the 0.14 eV by which such a contact's cells usually scatter", "chemical_potentials_against_the_elements_eV": {"Si": 0.01, "Ge": 0.01, "Y": -1.81, "B": -0.14}, "cells": [{"contact_face": "(100)", "contact_strains_percent": [4.7, -1.3], "area_angstrom2": 87.0, "formula": "B140Ge53Si53Y12", "electron_barrier_eV": 0.85, "hole_barrier_eV": 0.19, "interface_energy_J_per_m2": 1.55, "rough_electron_barriers_at_the_semiconductors_upper_and_lower_faces_from_the_field_in_its_middle_eV": [0.72, 0.98], "k_mesh": [4, 2, 1], "largest_force_eV_per_angstrom": 0.244, "relaxation_settled": true, "thickest_mixed_layer_angstrom": 0.0, "contact_atoms": 152, "contact_atoms_over_3.6_angstrom_from_the_semiconductors": 102, "structure_from_the_learned_potential": {"lattice_angstrom": [[-7.841, 0.0, 0.0], [-3.921, -11.089, 0.0], [-4.39, -5.573, 40.737]], "species": ["B", "B", "B", "B", "B", "B", "B", "B", "B", "B", "B", "B", "B", "B", "B", "Y", "B", "Y", "B", "B", "Y", "B", "B", "B", "B", "B", "B", "B", "B", "B", "B", "B", "B", "B", "B", "Si", "Si", "Ge", "Ge", "Si", "Si", "Ge", "Ge", "Ge", "Si", "Si", "Ge", "Ge", "Ge", "Si", "Si", "Si", "Si", "Si", "Si", "Ge", "Ge", "Ge", "Ge", "Si", "Si", "Si", "Si", "Ge", "Ge", "Ge", "Ge", "Si", "Si", "Si", "Si", "Ge", "Ge", "Ge", "Ge", "Si", "Si", "Si", "Si", "Ge", "Ge", "Ge", "Ge", "Si", "Si", "Si", "Si", "Ge", "Ge", "Ge", "Ge", "Si", "Si", "Si", "Si", "Ge", "Ge", "Ge", "Ge", "Si", "Si", "Si", "Si", "Ge", "Ge", "Ge", "Ge", "Si", "Si", "Si", "Si", "Ge", "Ge", "Ge", "Ge", "Ge", "Ge", "Si", "Si", "Ge", "Si", "Si", "Ge", "Si", "Si", "Ge", "Ge", "Ge", "Si", "Ge", "Si", "Ge", "Ge", "Ge", "Si", "Ge", "Si", "Ge", "Si", "Si", "Si", "B", "B", "B", "B", "B", "B", "B", "B", "B", "B", "B", "B", "B", "B", "B", "B", "B", "B", "B", "B", "B", "B", "Y", "Y", "B", "B", "Y", "B", "B", "B", "B", "B", "B", "B", "B", "B", "B", "B", "B", "B", "B", "B", "B", "B", "B", "B", "B", "B", "B", "B", "B", "B", "B", "B", "B", "B", "B", "B", "B", "B", "Y", "Y", "Y", "B", "B", "B", "B", "B", "B", "B", "B", "B", "B", "B", "B", "B", "B", "B", "B", "B", "B", "B", "B", "B", "B", "B", "B", "B", "B", "B", "B", "B", "B", "B", "B", "B", "B", "B", "B", "Y", "Y", "Y", "B", "B", "B", "B", "B", "B", "B", "B", "B", "B", "B", "B", "B", "B", "B"], "cartesian_positions_angstrom": [[-7.256, -2.431, -16.105], [-5.865, -8.525, -16.162], [-5.864, -3.575, -16.159], [-7.252, -9.674, -16.048], [-5.857, -1.35, -16.064], [-3.322, -6.009, -15.982], [-4.45, -2.434, -16.053], [-5.856, -10.766, -15.983], [-4.455, -9.668, -16.003], [-1.949, -4.818, -15.945], [-9.79, -7.272, -15.901], [-8.398, -6.008, -15.926], [-7.104, -8.531, -14.802], [-7.159, -3.528, -14.805], [-4.653, -8.502, -14.789], [-1.94, -2.232, -14.773], [-4.6, -3.556, -14.785], [-9.77, -9.92, -14.755], [-3.397, -7.244, -14.724], [-8.362, -7.295, -14.723], [-5.892, -6.017, -14.733], [-3.32, -4.773, -14.654], [-8.443, -4.725, -14.652], [-6.837, -1.682, -14.546], [-4.916, -1.687, -14.523], [-6.869, -10.368, -14.428], [-4.874, -10.358, -14.406], [-9.798, -7.478, -13.817], [-3.908, -0.53, -13.722], [-7.831, -0.522, -13.722], [-5.884, -3.05, -13.701], [-5.881, -9.061, -13.626], [-1.952, -4.595, -13.473], [-8.821, -6.061, -13.365], [-2.909, -6.059, -13.346], [-1.956, -3.092, -11.89], [-5.877, -8.212, -11.837], [-3.822, -1.426, -11.856], [-7.923, -1.42, -11.857], [-9.794, -8.285, -11.814], [-5.877, -2.706, -11.751], [-7.87, -6.834, -11.652], [-3.874, -6.836, -11.642], [-9.795, -9.845, -9.948], [-3.828, -0.032, -9.893], [-0.083, -0.03, -9.893], [-5.875, -9.622, -9.854], [-5.876, -4.112, -9.811], [-1.954, -4.172, -9.755], [-7.82, -5.503, -9.715], [-3.934, -5.502, -9.709], [-9.797, -8.378, -7.951], [-5.877, -8.322, -7.84], [-5.877, -2.734, -7.855], [-1.956, -2.742, -7.84], [-3.906, -1.351, -7.871], [-7.845, -1.35, -7.872], [-7.845, -6.955, -7.823], [-3.905, -6.957, -7.82], [-7.845, -5.549, -5.879], [-3.913, -5.548, -5.878], [-3.923, 0.004, -5.888], [0.006, 0.005, -5.888], [-9.798, -9.69, -5.913], [-5.878, -9.707, -5.88], [-5.878, -4.15, -5.898], [-1.957, -4.151, -5.887], [-5.881, -2.772, -3.921], [-1.96, -2.772, -3.921], [-5.881, -8.317, -3.921], [-9.802, -8.317, -3.921], [-7.841, -6.931, -3.921], [-3.921, -6.931, -3.921], [-3.921, -1.386, -3.921], [-7.841, -1.386, -3.921], [-3.921, 0.0, -1.96], [0.0, 0.0, -1.96], [-3.921, -5.545, -1.96], [-7.841, -5.545, -1.96], [-5.881, -4.158, -1.96], [-1.96, -4.158, -1.96], [-5.881, -9.703, -1.96], [-9.802, -9.703, -1.96], [-5.881, -8.317, 0.0], [-9.802, -8.317, 0.0], [-1.96, -2.772, 0.0], [-5.881, -2.772, 0.0], [-3.921, -1.386, 0.0], [-7.841, -1.386, 0.0], [-3.921, -6.931, 0.0], [-7.841, -6.931, 0.0], [-3.921, -5.545, 1.96], [-7.841, -5.545, 1.96], [0.0, 0.0, 1.96], [-3.921, 0.0, 1.96], [-5.881, -9.703, 1.96], [-9.802, -9.703, 1.96], [-1.96, -4.158, 1.96], [-5.881, -4.158, 1.96], [-1.96, -2.772, 3.921], [-5.881, -2.772, 3.921], [-9.802, -8.317, 3.921], [-5.881, -8.317, 3.921], [-3.921, -6.931, 3.921], [-7.841, -6.931, 3.921], [-7.841, -1.386, 3.921], [-3.921, -1.386, 3.921], [0.006, -0.001, 5.887], [-3.92, 0.005, 5.87], [-7.851, -5.552, 5.903], [-3.931, -5.546, 5.887], [-1.968, -4.182, 5.858], [-5.887, -4.175, 5.892], [-9.793, -9.676, 5.907], [-5.886, -9.678, 5.914], [-7.815, -1.514, 7.765], [-3.923, -1.468, 7.764], [-5.954, -8.187, 7.838], [-9.788, -8.214, 7.849], [-3.929, -6.897, 7.872], [-1.954, -2.852, 7.835], [-5.834, -2.876, 7.92], [-7.863, -6.753, 7.982], [-0.101, -0.013, 9.561], [-4.055, 0.019, 9.599], [-5.974, -9.701, 9.666], [-9.924, -9.747, 9.656], [-1.962, -4.118, 9.896], [-3.873, -5.703, 9.975], [-5.74, -4.134, 10.055], [-7.766, -5.479, 10.198], [-4.661, -7.83, 11.467], [-8.109, -7.651, 11.488], [-0.521, -0.834, 11.727], [-2.209, -2.507, 11.696], [-4.051, -0.923, 11.767], [-10.363, -8.942, 11.892], [-2.431, -6.417, 11.896], [-6.245, -10.362, 12.047], [-5.493, -3.484, 12.46], [-7.261, -5.046, 12.688], [-7.173, -0.6, 13.358], [-5.328, -0.531, 13.387], [-5.466, -7.789, 13.421], [-7.311, -7.856, 13.445], [-2.326, -3.363, 13.467], [-2.474, -5.198, 13.53], [-10.233, -10.212, 13.522], [-3.855, -4.16, 13.712], [-6.341, -9.243, 13.688], [-6.21, -1.952, 13.786], [-8.79, -4.363, 13.93], [-6.464, -6.472, 13.984], [-11.554, -10.388, 14.738], [-8.944, -10.309, 14.764], [-4.989, -9.137, 14.776], [-7.697, -1.671, 14.778], [-7.734, -9.055, 14.799], [-4.946, -6.745, 14.827], [-1.17, -2.87, 14.815], [-4.838, -1.623, 14.822], [-3.688, -5.54, 14.85], [-3.559, -2.854, 14.839], [-2.394, -0.497, 14.906], [-10.348, -7.966, 14.947], [-7.892, -6.953, 14.896], [-9.183, -5.712, 14.911], [-6.196, -4.161, 15.04], [-8.854, -4.26, 15.93], [-6.363, -6.673, 15.988], [-6.291, -1.722, 16.0], [-4.964, -0.446, 16.079], [-4.998, -7.955, 16.099], [-6.326, -9.172, 16.067], [-10.243, -10.37, 16.088], [-2.373, -3.022, 16.149], [-7.644, -0.484, 16.094], [-3.74, -4.197, 16.081], [-2.464, -5.423, 16.199], [-7.653, -7.997, 16.223], [-3.739, -7.922, 17.279], [-7.612, -4.221, 17.192], [-3.708, -0.509, 17.245], [-10.258, -9.144, 17.324], [-6.328, -5.468, 17.288], [-2.394, -1.78, 17.364], [-10.277, -6.662, 17.416], [-6.318, -2.942, 17.285], [-6.314, -10.395, 17.292], [-8.894, -7.935, 17.438], [-4.982, -4.198, 17.337], [-1.036, -0.52, 17.348], [-8.921, -6.586, 18.575], [-5.036, -2.886, 18.551], [-5.022, -10.288, 18.549], [-3.758, -9.099, 18.591], [-7.679, -5.38, 18.535], [-3.774, -1.687, 18.56], [-3.802, -6.758, 18.597], [-7.666, -3.037, 18.532], [-7.671, -10.433, 18.565], [-6.326, -0.516, 18.542], [-6.327, -7.919, 18.55], [-2.41, -4.215, 18.579], [-8.968, -9.266, 18.593], [-5.027, -5.533, 18.534], [-1.066, -1.829, 18.553], [-8.892, -7.914, 19.745], [-4.977, -4.22, 19.742], [-1.05, -0.519, 19.739], [-10.247, -6.662, 19.781], [-6.324, -2.995, 19.817], [-6.318, -10.36, 19.796], [-10.25, -9.153, 19.84], [-6.326, -5.457, 19.778], [-2.394, -1.776, 19.773], [-3.704, -7.913, 19.926], [-7.628, -4.216, 19.877], [-3.686, -0.523, 19.888], [-7.646, -7.909, 20.956], [-3.732, -4.219, 20.95], [-7.638, -0.525, 20.914], [-6.322, -9.114, 21.004], [-2.404, -5.431, 21.022], [-6.32, -1.762, 21.064], [-6.327, -6.7, 20.994], [-2.403, -3.02, 21.002], [-10.242, -10.382, 21.077], [-4.955, -7.907, 21.131], [-8.878, -4.214, 21.085], [-4.948, -0.53, 21.053], [-5.063, -6.56, 22.282], [-1.133, -2.902, 22.292], [-8.888, -10.321, 22.255], [-7.647, -9.107, 22.272], [-3.764, -5.4, 22.274], [-7.73, -1.667, 22.256], [-7.649, -6.698, 22.27], [-3.73, -3.046, 22.291], [-11.653, -10.474, 22.251], [-2.413, -0.524, 22.296], [-10.24, -7.928, 22.25], [-6.342, -4.217, 22.256], [-5.057, -9.252, 22.281], [-8.938, -5.532, 22.276], [-4.971, -1.821, 22.266], [-5.043, -7.9, 23.464], [-8.98, -4.246, 23.523], [-4.993, -0.516, 23.488], [-6.329, -6.583, 23.57], [-2.405, -2.95, 23.555], [-10.251, -10.366, 23.395], [-6.329, -9.189, 23.532], [-2.406, -5.574, 23.517], [-6.332, -1.769, 23.409], [-7.56, -7.895, 23.585], [-3.624, -4.251, 23.628], [-7.62, -0.514, 23.601]]}, "structure_relaxed_in_r2scan": {"lattice_angstrom": [[-7.841, 0.0, 0.0], [-3.921, -11.089, 0.0], [-4.452, -5.611, 40.745]], "species": ["B", "B", "B", "B", "B", "B", "B", "B", "B", "B", "B", "B", "B", "B", "B", "Y", "B", "Y", "B", "B", "Y", "B", "B", "B", "B", "B", "B", "B", "B", "B", "B", "B", "B", "B", "B", "Si", "Si", "Ge", "Ge", "Si", "Si", "Ge", "Ge", "Ge", "Si", "Si", "Ge", "Ge", "Ge", "Si", "Si", "Si", "Si", "Si", "Si", "Ge", "Ge", "Ge", "Ge", "Si", "Si", "Si", "Si", "Ge", "Ge", "Ge", "Ge", "Si", "Si", "Si", "Si", "Ge", "Ge", "Ge", "Ge", "Si", "Si", "Si", "Si", "Ge", "Ge", "Ge", "Ge", "Si", "Si", "Si", "Si", "Ge", "Ge", "Ge", "Ge", "Si", "Si", "Si", "Si", "Ge", "Ge", "Ge", "Ge", "Si", "Si", "Si", "Si", "Ge", "Ge", "Ge", "Ge", "Si", "Si", "Si", "Si", "Ge", "Ge", "Ge", "Ge", "Ge", "Ge", "Si", "Si", "Ge", "Si", "Si", "Ge", "Si", "Si", "Ge", "Ge", "Ge", "Si", "Ge", "Si", "Ge", "Ge", "Ge", "Si", "Ge", "Si", "Ge", "Si", "Si", "Si", "B", "B", "B", "B", "B", "B", "B", "B", "B", "B", "B", "B", "B", "B", "B", "B", "B", "B", "B", "B", "B", "B", "Y", "Y", "B", "B", "Y", "B", "B", "B", "B", "B", "B", "B", "B", "B", "B", "B", "B", "B", "B", "B", "B", "B", "B", "B", "B", "B", "B", "B", "B", "B", "B", "B", "B", "B", "B", "B", "B", "B", "Y", "Y", "Y", "B", "B", "B", "B", "B", "B", "B", "B", "B", "B", "B", "B", "B", "B", "B", "B", "B", "B", "B", "B", "B", "B", "B", "B", "B", "B", "B", "B", "B", "B", "B", "B", "B", "B", "B", "B", "Y", "Y", "Y", "B", "B", "B", "B", "B", "B", "B", "B", "B", "B", "B", "B", "B", "B", "B"], "cartesian_positions_angstrom": [[-7.25, -2.473, -16.076], [-5.882, -8.532, -16.074], [-5.875, -3.671, -16.093], [-7.251, -9.738, -16.013], [-5.877, -1.347, -16.035], [-3.323, -6.073, -15.896], [-4.496, -2.475, -16.051], [-5.874, -10.88, -15.943], [-4.501, -9.735, -15.992], [-1.961, -4.861, -15.921], [-9.799, -7.341, -15.855], [-8.428, -6.07, -15.872], [-7.17, -8.623, -14.755], [-7.2, -3.56, -14.774], [-4.601, -8.612, -14.744], [-1.961, -2.314, -14.733], [-4.564, -3.568, -14.762], [-9.792, -9.927, -14.745], [-3.38, -7.366, -14.689], [-8.389, -7.384, -14.687], [-5.893, -6.076, -14.677], [-3.292, -4.761, -14.629], [-8.476, -4.746, -14.631], [-6.837, -1.711, -14.537], [-4.933, -1.711, -14.527], [-6.876, -10.452, -14.414], [-4.887, -10.453, -14.406], [-9.805, -7.53, -13.731], [-3.916, -0.6, -13.732], [-7.847, -0.6, -13.732], [-5.886, -3.097, -13.706], [-5.883, -9.117, -13.633], [-1.958, -4.65, -13.403], [-8.803, -6.096, -13.366], [-2.956, -6.092, -13.359], [-1.956, -3.114, -11.846], [-5.884, -8.249, -11.837], [-3.842, -1.449, -11.834], [-7.91, -1.442, -11.834], [-9.806, -8.248, -11.724], [-5.881, -2.76, -11.733], [-7.85, -6.831, -11.633], [-3.916, -6.83, -11.632], [-9.801, -9.858, -9.924], [-3.829, -0.044, -9.876], [-0.092, -0.044, -9.874], [-5.881, -9.633, -9.841], [-5.881, -4.117, -9.777], [-1.96, -4.184, -9.723], [-7.817, -5.507, -9.696], [-3.947, -5.506, -9.694], [-9.802, -8.386, -7.933], [-5.881, -8.323, -7.834], [-5.882, -2.724, -7.842], [-1.961, -2.745, -7.822], [-3.908, -1.354, -7.854], [-7.855, -1.353, -7.853], [-7.851, -6.965, -7.816], [-3.91, -6.965, -7.815], [-7.848, -5.552, -5.876], [-3.915, -5.552, -5.876], [-3.922, 0.006, -5.881], [0.0, 0.006, -5.88], [-9.802, -9.699, -5.904], [-5.881, -9.706, -5.876], [-5.881, -4.153, -5.897], [-1.961, -4.158, -5.879], [-5.881, -2.772, -3.921], [-1.96, -2.772, -3.921], [-5.881, -8.317, -3.921], [-9.802, -8.317, -3.921], [-7.841, -6.931, -3.921], [-3.921, -6.931, -3.921], [-3.921, -1.386, -3.921], [-7.841, -1.386, -3.921], [-3.921, 0.0, -1.96], [0.0, 0.0, -1.96], [-3.921, -5.545, -1.96], [-7.841, -5.545, -1.96], [-5.881, -4.158, -1.96], [-1.96, -4.158, -1.96], [-5.881, -9.703, -1.96], [-9.802, -9.703, -1.96], [-5.881, -8.317, 0.0], [-9.802, -8.317, 0.0], [-1.96, -2.772, 0.0], [-5.881, -2.772, 0.0], [-3.921, -1.386, 0.0], [-7.841, -1.386, 0.0], [-3.921, -6.931, 0.0], [-7.841, -6.931, 0.0], [-3.921, -5.545, 1.96], [-7.841, -5.545, 1.96], [0.0, 0.0, 1.96], [-3.921, 0.0, 1.96], [-5.881, -9.703, 1.96], [-9.802, -9.703, 1.96], [-1.96, -4.158, 1.96], [-5.881, -4.158, 1.96], [-1.96, -2.772, 3.921], [-5.881, -2.772, 3.921], [-9.802, -8.317, 3.921], [-5.881, -8.317, 3.921], [-3.921, -6.931, 3.921], [-7.841, -6.931, 3.921], [-7.841, -1.386, 3.921], [-3.921, -1.386, 3.921], [0.035, -0.013, 5.886], [-3.909, 0.007, 5.869], [-7.843, -5.507, 5.839], [-3.916, -5.545, 5.898], [-1.969, -4.154, 5.868], [-5.865, -4.157, 5.908], [-9.783, -9.685, 5.907], [-5.857, -9.703, 5.889], [-7.788, -1.468, 7.804], [-3.904, -1.411, 7.797], [-5.91, -8.222, 7.788], [-9.79, -8.252, 7.856], [-3.906, -6.904, 7.89], [-1.934, -2.79, 7.83], [-5.806, -2.842, 7.943], [-7.845, -6.829, 7.801], [-0.028, 0.019, 9.636], [-4.015, 0.042, 9.685], [-5.921, -9.683, 9.66], [-9.849, -9.677, 9.774], [-1.917, -4.098, 9.84], [-3.735, -5.674, 9.971], [-5.682, -4.2, 10.034], [-7.719, -5.497, 9.797], [-4.914, -8.112, 11.524], [-8.04, -7.077, 11.589], [-0.551, -0.914, 11.752], [-2.243, -2.582, 11.727], [-4.06, -0.964, 11.821], [-10.608, -9.021, 11.966], [-2.546, -6.586, 11.968], [-6.237, -10.452, 12.155], [-5.579, -3.6, 12.463], [-7.321, -5.152, 12.8], [-7.244, -0.698, 13.408], [-5.382, -0.623, 13.424], [-5.546, -7.904, 13.525], [-7.353, -7.925, 13.495], [-2.385, -3.469, 13.501], [-2.546, -5.322, 13.596], [-10.312, -10.305, 13.571], [-3.918, -4.254, 13.723], [-6.427, -9.345, 13.8], [-6.258, -2.056, 13.789], [-8.849, -4.467, 13.999], [-6.522, -6.552, 14.103], [-11.624, -10.489, 14.778], [-9.024, -10.39, 14.796], [-5.057, -9.233, 14.848], [-7.732, -1.807, 14.818], [-7.846, -9.11, 14.848], [-5.022, -6.807, 14.91], [-1.212, -2.98, 14.858], [-4.911, -1.738, 14.856], [-3.787, -5.595, 14.901], [-3.645, -2.957, 14.862], [-2.44, -0.614, 14.972], [-10.461, -8.035, 14.98], [-7.975, -7.075, 14.952], [-9.222, -5.815, 14.966], [-6.259, -4.242, 15.081], [-8.917, -4.359, 15.962], [-6.436, -6.772, 16.045], [-6.359, -1.783, 16.063], [-5.004, -0.536, 16.097], [-5.052, -8.038, 16.158], [-6.417, -9.271, 16.102], [-10.319, -10.495, 16.135], [-2.445, -3.1, 16.169], [-7.746, -0.587, 16.101], [-3.807, -4.28, 16.127], [-2.539, -5.522, 16.231], [-7.752, -8.097, 16.284], [-3.802, -8.022, 17.347], [-7.682, -4.304, 17.242], [-3.774, -0.598, 17.297], [-10.334, -9.262, 17.361], [-6.403, -5.567, 17.333], [-2.464, -1.872, 17.379], [-10.357, -6.75, 17.438], [-6.391, -3.012, 17.337], [-6.389, -10.48, 17.332], [-9.002, -8.033, 17.452], [-5.078, -4.284, 17.353], [-1.138, -0.62, 17.334], [-9.016, -6.698, 18.62], [-5.1, -3.008, 18.594], [-5.086, -10.441, 18.596], [-3.813, -9.246, 18.63], [-7.752, -5.489, 18.575], [-3.826, -1.806, 18.598], [-3.857, -6.804, 18.644], [-7.742, -3.098, 18.573], [-7.74, -10.504, 18.606], [-6.404, -0.604, 18.62], [-6.393, -8.02, 18.598], [-2.497, -4.301, 18.637], [-9.043, -9.339, 18.639], [-5.1, -5.595, 18.586], [-1.144, -1.882, 18.593], [-8.976, -8.007, 19.824], [-5.062, -4.308, 19.831], [-1.141, -0.622, 19.856], [-10.326, -6.773, 19.86], [-6.403, -3.087, 19.867], [-6.396, -10.474, 19.856], [-10.328, -9.239, 19.899], [-6.409, -5.531, 19.836], [-2.471, -1.849, 19.846], [-3.803, -8.012, 19.928], [-7.721, -4.3, 19.9], [-3.789, -0.618, 19.911], [-7.712, -8.003, 21.03], [-3.796, -4.306, 21.026], [-7.711, -0.62, 21.006], [-6.4, -9.238, 21.047], [-2.482, -5.553, 21.07], [-6.399, -1.865, 21.088], [-6.408, -6.766, 21.036], [-2.485, -3.079, 21.052], [-10.326, -10.464, 21.101], [-5.066, -8.007, 21.119], [-8.991, -4.305, 21.091], [-5.071, -0.625, 21.053], [-5.136, -6.69, 22.318], [-1.209, -3.028, 22.345], [-8.982, -10.46, 22.314], [-7.712, -9.251, 22.31], [-3.824, -5.531, 22.315], [-7.772, -1.814, 22.329], [-7.708, -6.745, 22.311], [-3.794, -3.083, 22.339], [-11.7, -10.514, 22.319], [-2.492, -0.614, 22.315], [-10.317, -8.021, 22.299], [-6.406, -4.302, 22.319], [-5.125, -9.316, 22.32], [-9.011, -5.594, 22.317], [-5.063, -1.882, 22.333], [-5.123, -7.998, 23.53], [-9.051, -4.342, 23.588], [-5.06, -0.612, 23.587], [-6.408, -6.708, 23.621], [-2.488, -3.058, 23.622], [-10.328, -10.503, 23.518], [-6.411, -9.277, 23.572], [-2.486, -5.635, 23.574], [-6.408, -1.82, 23.547], [-7.67, -7.992, 23.581], [-3.746, -4.336, 23.628], [-7.737, -0.607, 23.63]]}}, {"contact_face": "(100)", "contact_strains_percent": [4.7, -1.3], "area_angstrom2": 87.0, "formula": "B142Ge52Si52Y12", "electron_barrier_eV": 0.77, "hole_barrier_eV": 0.26, "interface_energy_J_per_m2": 1.48, "k_mesh": [6, 2, 1], "largest_force_eV_per_angstrom": 0.048, "relaxation_settled": true, "thickest_mixed_layer_angstrom": 0.0, "contact_atoms": 154, "contact_atoms_over_3.6_angstrom_from_the_semiconductors": 102, "structure_from_the_learned_potential": {"lattice_angstrom": [[0.0, 5.545, 0.0], [-15.682, 0.0, 0.0], [-5.258, 2.754, 40.495]], "species": ["B", "B", "B", "B", "B", "B", "B", "B", "B", "B", "B", "B", "Y", "B", "Y", "Y", "B", "B", "B", "B", "B", "B", "B", "B", "B", "B", "B", "B", "B", "B", "B", "B", "B", "B", "B", "B", "B", "B", "Si", "Ge", "Ge", "Si", "Si", "Si", "Ge", "Ge", "Ge", "Si", "Si", "Ge", "Ge", "Ge", "Si", "Si", "Si", "Si", "Si", "Si", "Ge", "Ge", "Ge", "Ge", "Si", "Si", "Si", "Si", "Ge", "Ge", "Ge", "Ge", "Si", "Si", "Si", "Si", "Ge", "Ge", "Ge", "Ge", "Si", "Si", "Si", "Si", "Ge", "Ge", "Ge", "Ge", "Si", "Si", "Si", "Si", "Ge", "Ge", "Ge", "Ge", "Si", "Si", "Si", "Si", "Ge", "Ge", "Ge", "Ge", "Si", "Si", "Si", "Si", "Ge", "Ge", "Ge", "Ge", "Si", "Si", "Si", "Si", "Ge", "Ge", "Ge", "Ge", "Ge", "Ge", "Ge", "Ge", "Si", "Si", "Si", "Si", "Si", "Si", "Ge", "Ge", "Ge", "Si", "Si", "Ge", "Ge", "Ge", "Si", "Si", "Si", "Ge", "Ge", "Si", "B", "B", "B", "B", "B", "B", "B", "B", "B", "B", "B", "B", "B", "B", "B", "B", "B", "B", "B", "B", "B", "B", "Y", "Y", "B", "Y", "B", "B", "B", "B", "B", "B", "B", "B", "B", "B", "B", "B", "B", "B", "B", "B", "B", "B", "B", "B", "B", "B", "B", "B", "B", "B", "B", "B", "B", "B", "Y", "Y", "Y", "B", "B", "B", "B", "B", "B", "B", "B", "B", "B", "B", "B", "B", "B", "B", "B", "B", "B", "B", "B", "B", "B", "B", "B", "B", "B", "B", "B", "B", "B", "B", "B", "B", "B", "B", "B", "Y", "Y", "Y", "B", "B", "B", "B", "B", "B", "B", "B", "B", "B", "B", "B", "B", "B", "B", "B", "B", "B"], "cartesian_positions_angstrom": [[-14.57, 1.651, -16.109], [-12.846, 1.651, -16.101], [-4.146, 5.414, -16.006], [-9.382, 1.819, -15.912], [-7.593, 5.422, -16.013], [-2.35, 1.812, -15.94], [-7.567, 1.703, -15.858], [-4.152, 1.695, -15.885], [-14.607, 5.328, -15.833], [-12.799, 5.324, -15.819], [-9.414, 5.48, -15.824], [-2.315, 5.474, -15.827], [-5.858, 3.562, -14.791], [-13.712, 2.404, -14.779], [-11.053, 3.568, -14.734], [-0.673, 3.568, -14.75], [-8.384, 4.514, -14.699], [-3.333, 4.504, -14.704], [-13.712, 4.202, -14.699], [-3.301, 2.709, -14.667], [-8.421, 2.72, -14.654], [-5.012, 0.562, -14.662], [-6.722, 0.548, -14.656], [-10.414, 1.05, -14.63], [-1.322, 1.063, -14.646], [-12.197, 1.058, -14.608], [-15.219, 1.061, -14.616], [-2.232, 5.477, -13.919], [-9.492, 5.475, -13.903], [-12.835, 5.256, -13.609], [-14.586, 5.257, -13.609], [-4.311, 1.751, -13.581], [-7.414, 1.754, -13.582], [-13.71, 1.246, -13.396], [-9.146, 1.584, -13.336], [-2.582, 1.577, -13.339], [-3.811, 0.11, -13.294], [-7.914, 0.115, -13.287], [-5.869, 2.52, -12.097], [-11.905, 4.147, -11.899], [-15.522, 4.149, -11.902], [-2.023, 2.804, -11.814], [-9.718, 2.809, -11.813], [-13.715, 2.5, -11.768], [-7.764, 4.303, -11.7], [-3.968, 4.303, -11.703], [-5.872, 1.435, -9.879], [-11.745, 5.496, -9.881], [-0.002, 5.495, -9.883], [-9.82, 1.416, -9.839], [-1.923, 1.415, -9.837], [-13.714, 1.302, -9.748], [-7.823, 5.606, -9.739], [-3.923, 5.606, -9.741], [-5.876, 2.821, -7.902], [-9.802, 2.761, -7.848], [-1.95, 2.761, -7.848], [-13.717, 2.752, -7.847], [0.002, 4.141, -7.881], [-11.751, 4.142, -7.88], [-3.902, 4.18, -7.821], [-7.847, 4.18, -7.82], [-11.763, -0.012, -5.903], [-7.836, 0.012, -5.866], [-3.921, 0.012, -5.866], [0.006, -0.012, -5.904], [-13.718, 1.384, -5.878], [-9.804, 1.384, -5.881], [-5.877, 1.411, -5.921], [-1.95, 1.384, -5.881], [-9.802, 2.772, -3.921], [-5.881, 2.772, -3.921], [-1.96, 2.772, -3.921], [-13.722, 2.772, -3.921], [-11.762, 4.158, -3.921], [-7.841, 4.158, -3.921], [-3.921, 4.158, -3.921], [0.0, 4.158, -3.921], [-7.841, 0.0, -1.96], [-3.921, 0.0, -1.96], [0.0, 0.0, -1.96], [-11.762, 0.0, -1.96], [-9.802, 1.386, -1.96], [-5.881, 1.386, -1.96], [-1.96, 1.386, -1.96], [-13.722, 1.386, -1.96], [-5.881, 2.772, 0.0], [-1.96, 2.772, 0.0], [-13.722, 2.772, 0.0], [-9.802, 2.772, 0.0], [-7.841, 4.158, 0.0], [-3.921, 4.158, 0.0], [0.0, 4.158, 0.0], [-11.762, 4.158, 0.0], [-3.921, 0.0, 1.96], [0.0, 0.0, 1.96], [-11.762, 0.0, 1.96], [-7.841, 0.0, 1.96], [-5.881, 1.386, 1.96], [-1.96, 1.386, 1.96], [-13.722, 1.386, 1.96], [-9.802, 1.386, 1.96], [-1.96, 2.772, 3.921], [-13.722, 2.772, 3.921], [-9.802, 2.772, 3.921], [-5.881, 2.772, 3.921], [-3.921, 4.158, 3.921], [0.0, 4.158, 3.921], [-11.762, 4.158, 3.921], [-7.841, 4.158, 3.921], [-0.001, 0.01, 5.867], [-11.77, 0.011, 5.866], [-7.842, -0.013, 5.904], [-3.927, -0.014, 5.904], [-1.969, 1.382, 5.881], [-13.725, 1.409, 5.92], [-9.798, 1.382, 5.88], [-5.883, 1.381, 5.876], [-0.018, 4.174, 7.818], [-11.756, 4.175, 7.818], [-3.92, 4.135, 7.879], [-7.851, 4.136, 7.878], [-5.887, 2.747, 7.846], [-9.803, 2.758, 7.847], [-1.972, 2.755, 7.851], [-13.73, 2.815, 7.903], [-15.681, 5.594, 9.74], [-11.78, 5.6, 9.736], [-5.887, 1.291, 9.742], [-9.779, 1.406, 9.834], [-1.995, 1.403, 9.84], [-7.858, 5.486, 9.88], [-3.92, 5.485, 9.881], [-13.732, 1.425, 9.879], [-15.629, 4.284, 11.697], [-11.834, 4.289, 11.691], [-5.887, 2.486, 11.762], [-9.882, 2.798, 11.81], [-1.902, 2.794, 11.815], [-7.694, 4.134, 11.895], [-4.082, 4.134, 11.898], [-13.744, 2.514, 12.092], [-11.685, 0.104, 13.279], [-0.108, 0.095, 13.287], [-10.455, 1.571, 13.332], [-1.336, 1.56, 13.338], [-5.888, 1.231, 13.391], [-15.29, 1.734, 13.575], [-12.185, 1.742, 13.586], [-6.765, 5.24, 13.602], [-5.012, 5.241, 13.604], [-10.11, 5.467, 13.903], [-1.684, 5.458, 13.918], [-7.4, 1.048, 14.601], [-4.376, 1.04, 14.611], [-9.185, 1.042, 14.626], [-2.591, 1.045, 14.647], [-14.589, 0.543, 14.656], [-12.879, 0.533, 14.653], [-0.618, 2.691, 14.665], [-11.178, 2.709, 14.65], [-5.891, 4.187, 14.697], [-11.218, 4.503, 14.698], [-0.582, 4.485, 14.704], [-8.55, 3.556, 14.729], [-3.244, 3.549, 14.746], [-5.898, 2.388, 14.775], [-13.743, 3.544, 14.792], [-10.186, 5.467, 15.819], [-1.602, 5.458, 15.822], [-4.992, 5.311, 15.829], [-6.802, 5.307, 15.816], [-12.033, 1.689, 15.852], [-15.447, 1.677, 15.884], [-10.217, 1.806, 15.907], [-15.452, 5.396, 16.001], [-1.566, 1.795, 15.943], [-12.008, 5.407, 16.011], [-5.028, 1.635, 16.101], [-6.752, 1.628, 16.101], [-14.629, 4.488, 17.197], [-9.404, 4.509, 17.077], [-4.132, 4.437, 17.074], [-12.823, 4.494, 17.222], [-7.663, 4.436, 17.066], [-2.398, 4.502, 17.069], [-14.628, 2.619, 17.131], [-9.396, 2.665, 17.149], [-4.182, 2.572, 17.274], [-12.862, 2.625, 17.097], [-7.601, 2.572, 17.264], [-2.373, 2.648, 17.208], [-15.516, 3.55, 18.399], [-10.282, 3.578, 18.378], [-5.042, 3.692, 18.393], [-11.964, 3.477, 18.394], [-6.742, 3.684, 18.383], [-1.516, 3.66, 18.394], [-11.118, 0.788, 18.376], [-5.896, 0.719, 18.408], [-0.66, 0.778, 18.389], [-13.738, 5.465, 18.411], [-8.532, 5.388, 18.376], [-3.259, 5.358, 18.403], [-13.714, 1.707, 18.394], [-8.571, 1.645, 18.401], [-3.239, 1.612, 18.412], [-12.862, 2.649, 19.684], [-7.596, 2.604, 19.542], [-2.363, 2.61, 19.597], [-14.63, 2.634, 19.644], [-9.398, 2.634, 19.644], [-4.194, 2.592, 19.547], [-12.825, 4.498, 19.599], [-7.657, 4.472, 19.68], [-2.395, 4.456, 19.723], [-14.616, 4.49, 19.636], [-9.413, 4.473, 19.658], [-4.141, 4.454, 19.719], [-12.032, 1.726, 20.891], [-6.78, 1.684, 20.768], [-1.515, 1.697, 20.808], [-10.24, 1.72, 20.86], [-5.034, 1.685, 20.777], [-15.443, 1.702, 20.836], [-11.994, 5.42, 20.806], [-6.808, 5.385, 20.889], [-1.576, 5.376, 20.947], [-10.228, 5.406, 20.848], [-4.98, 5.363, 20.949], [-15.46, 5.404, 20.851], [-12.893, 0.706, 22.097], [-7.658, 0.885, 22.096], [-2.431, 0.912, 22.106], [-9.341, 0.772, 22.092], [-4.131, 0.918, 22.098], [-14.574, 0.803, 22.113], [-8.514, 3.551, 22.104], [-3.276, 3.491, 22.086], [-13.738, 3.557, 22.116], [-11.124, 2.693, 22.083], [-5.924, 2.587, 22.09], [-0.651, 2.612, 22.116], [-11.145, 4.479, 22.098], [-5.943, 4.386, 22.082], [-0.609, 4.412, 22.093], [-10.229, 5.389, 23.36], [-4.988, 5.341, 23.212], [-15.458, 5.43, 23.339], [-11.996, 5.394, 23.395], [-6.8, 5.42, 23.29], [-1.572, 5.344, 23.23], [-10.227, 1.715, 23.292], [-5.042, 1.664, 23.416], [-15.454, 1.732, 23.413], [-12.034, 1.717, 23.272], [-6.777, 1.726, 23.423], [-1.513, 1.66, 23.427]]}, "structure_relaxed_in_r2scan": {"lattice_angstrom": [[0.0, 5.545, 0.0], [-15.682, 0.0, 0.0], [-5.25, 2.769, 40.419]], "species": ["B", "B", "B", "B", "B", "B", "B", "B", "B", "B", "B", "B", "Y", "B", "Y", "Y", "B", "B", "B", "B", "B", "B", "B", "B", "B", "B", "B", "B", "B", "B", "B", "B", "B", "B", "B", "B", "B", "B", "Si", "Ge", "Ge", "Si", "Si", "Si", "Ge", "Ge", "Ge", "Si", "Si", "Ge", "Ge", "Ge", "Si", "Si", "Si", "Si", "Si", "Si", "Ge", "Ge", "Ge", "Ge", "Si", "Si", "Si", "Si", "Ge", "Ge", "Ge", "Ge", "Si", "Si", "Si", "Si", "Ge", "Ge", "Ge", "Ge", "Si", "Si", "Si", "Si", "Ge", "Ge", "Ge", "Ge", "Si", "Si", "Si", "Si", "Ge", "Ge", "Ge", "Ge", "Si", "Si", "Si", "Si", "Ge", "Ge", "Ge", "Ge", "Si", "Si", "Si", "Si", "Ge", "Ge", "Ge", "Ge", "Si", "Si", "Si", "Si", "Ge", "Ge", "Ge", "Ge", "Ge", "Ge", "Ge", "Ge", "Si", "Si", "Si", "Si", "Si", "Si", "Ge", "Ge", "Ge", "Si", "Si", "Ge", "Ge", "Ge", "Si", "Si", "Si", "Ge", "Ge", "Si", "B", "B", "B", "B", "B", "B", "B", "B", "B", "B", "B", "B", "B", "B", "B", "B", "B", "B", "B", "B", "B", "B", "Y", "Y", "B", "Y", "B", "B", "B", "B", "B", "B", "B", "B", "B", "B", "B", "B", "B", "B", "B", "B", "B", "B", "B", "B", "B", "B", "B", "B", "B", "B", "B", "B", "B", "B", "Y", "Y", "Y", "B", "B", "B", "B", "B", "B", "B", "B", "B", "B", "B", "B", "B", "B", "B", "B", "B", "B", "B", "B", "B", "B", "B", "B", "B", "B", "B", "B", "B", "B", "B", "B", "B", "B", "B", "B", "Y", "Y", "Y", "B", "B", "B", "B", "B", "B", "B", "B", "B", "B", "B", "B", "B", "B", "B", "B", "B", "B"], "cartesian_positions_angstrom": [[-14.58, 1.64, -16.025], [-12.848, 1.643, -16.018], [-4.139, 5.406, -15.989], [-9.376, 1.774, -15.852], [-7.603, 5.401, -15.991], [-2.364, 1.779, -15.871], [-7.556, 1.683, -15.821], [-4.181, 1.689, -15.83], [-14.622, 5.318, -15.755], [-12.808, 5.319, -15.747], [-9.428, 5.426, -15.763], [-2.313, 5.434, -15.775], [-5.868, 3.549, -14.771], [-13.719, 2.389, -14.706], [-11.03, 3.54, -14.679], [-0.719, 3.547, -14.688], [-8.353, 4.522, -14.68], [-3.378, 4.522, -14.682], [-13.72, 4.197, -14.656], [-3.328, 2.704, -14.629], [-8.404, 2.705, -14.622], [-5.009, 0.495, -14.614], [-6.734, 0.487, -14.614], [-10.428, 0.995, -14.57], [-1.321, 1.006, -14.585], [-12.202, 1.052, -14.538], [-15.228, 1.055, -14.543], [-2.238, 5.443, -13.812], [-9.499, 5.439, -13.806], [-12.839, 5.239, -13.543], [-14.598, 5.241, -13.543], [-4.332, 1.739, -13.556], [-7.411, 1.738, -13.55], [-13.72, 1.228, -13.323], [-9.162, 1.595, -13.336], [-2.585, 1.595, -13.336], [-3.83, 0.1, -13.238], [-7.909, 0.096, -13.235], [-5.871, 2.481, -12.09], [-11.912, 4.114, -11.848], [-15.532, 4.119, -11.849], [-2.035, 2.83, -11.793], [-9.719, 2.832, -11.794], [-13.723, 2.495, -11.705], [-7.732, 4.29, -11.654], [-4.02, 4.294, -11.659], [-5.877, 1.444, -9.855], [-11.75, 5.487, -9.845], [-0.011, 5.487, -9.843], [-9.824, 1.412, -9.829], [-1.934, 1.414, -9.827], [-13.722, 1.287, -9.701], [-7.816, 5.603, -9.706], [-3.94, 5.603, -9.707], [-5.88, 2.836, -7.886], [-9.801, 2.754, -7.836], [-1.96, 2.754, -7.834], [-13.721, 2.753, -7.82], [-0.01, 4.13, -7.856], [-11.751, 4.131, -7.857], [-3.901, 4.179, -7.798], [-7.859, 4.179, -7.797], [-11.762, -0.01, -5.895], [-7.84, 0.014, -5.858], [-3.922, 0.014, -5.858], [0.001, -0.01, -5.895], [-13.722, 1.376, -5.865], [-9.805, 1.38, -5.872], [-5.881, 1.408, -5.918], [-1.956, 1.38, -5.872], [-9.802, 2.772, -3.921], [-5.881, 2.772, -3.921], [-1.96, 2.772, -3.921], [-13.722, 2.772, -3.921], [-11.762, 4.158, -3.921], [-7.841, 4.158, -3.921], [-3.921, 4.158, -3.921], [0.0, 4.158, -3.921], [-7.841, 0.0, -1.96], [-3.921, 0.0, -1.96], [0.0, 0.0, -1.96], [-11.762, 0.0, -1.96], [-9.802, 1.386, -1.96], [-5.881, 1.386, -1.96], [-1.96, 1.386, -1.96], [-13.722, 1.386, -1.96], [-5.881, 2.772, 0.0], [-1.96, 2.772, 0.0], [-13.722, 2.772, 0.0], [-9.802, 2.772, 0.0], [-7.841, 4.158, 0.0], [-3.921, 4.158, 0.0], [0.0, 4.158, 0.0], [-11.762, 4.158, 0.0], [-3.921, 0.0, 1.96], [0.0, 0.0, 1.96], [-11.762, 0.0, 1.96], [-7.841, 0.0, 1.96], [-5.881, 1.386, 1.96], [-1.96, 1.386, 1.96], [-13.722, 1.386, 1.96], [-9.802, 1.386, 1.96], [-1.96, 2.772, 3.921], [-13.722, 2.772, 3.921], [-9.802, 2.772, 3.921], [-5.881, 2.772, 3.921], [-3.921, 4.158, 3.921], [0.0, 4.158, 3.921], [-11.762, 4.158, 3.921], [-7.841, 4.158, 3.921], [0.001, 0.012, 5.861], [-11.763, 0.012, 5.861], [-7.84, -0.012, 5.898], [-3.922, -0.012, 5.898], [-1.964, 1.379, 5.874], [-13.722, 1.407, 5.921], [-9.798, 1.38, 5.875], [-5.881, 1.376, 5.868], [-0.019, 4.178, 7.804], [-11.744, 4.178, 7.803], [-3.91, 4.128, 7.862], [-7.852, 4.129, 7.863], [-5.881, 2.75, 7.826], [-9.802, 2.752, 7.841], [-1.96, 2.752, 7.839], [-13.723, 2.833, 7.892], [-15.663, 5.6, 9.716], [-11.786, 5.601, 9.715], [-5.881, 1.286, 9.711], [-9.778, 1.41, 9.837], [-1.986, 1.412, 9.835], [-7.853, 5.484, 9.853], [-3.91, 5.485, 9.851], [-13.725, 1.442, 9.864], [-15.585, 4.292, 11.67], [-11.87, 4.287, 11.666], [-5.88, 2.493, 11.717], [-9.885, 2.828, 11.805], [-1.887, 2.826, 11.803], [-7.692, 4.112, 11.86], [-4.071, 4.118, 11.861], [-13.734, 2.48, 12.102], [-11.695, 0.093, 13.248], [-0.093, 0.096, 13.251], [-10.443, 1.591, 13.349], [-1.337, 1.591, 13.347], [-5.884, 1.225, 13.337], [-15.274, 1.735, 13.57], [-12.194, 1.734, 13.564], [-6.765, 5.236, 13.556], [-5.006, 5.238, 13.556], [-10.105, 5.436, 13.819], [-1.685, 5.44, 13.826], [-7.402, 1.049, 14.552], [-4.376, 1.052, 14.557], [-9.177, 0.992, 14.585], [-2.601, 1.003, 14.6], [-14.596, 0.491, 14.628], [-12.87, 0.483, 14.627], [-0.596, 2.699, 14.643], [-11.2, 2.702, 14.636], [-5.885, 4.195, 14.67], [-11.253, 4.519, 14.694], [-0.544, 4.518, 14.696], [-8.574, 3.538, 14.693], [-3.204, 3.543, 14.703], [-5.886, 2.386, 14.721], [-13.737, 3.544, 14.785], [-10.178, 5.423, 15.778], [-1.609, 5.43, 15.789], [-4.983, 5.315, 15.77], [-6.796, 5.316, 15.763], [-12.048, 1.68, 15.836], [-15.424, 1.685, 15.844], [-10.228, 1.771, 15.866], [-15.466, 5.402, 16.003], [-1.559, 1.776, 15.887], [-12.002, 5.398, 16.006], [-5.024, 1.638, 16.04], [-6.757, 1.64, 16.033], [-14.637, 4.492, 17.191], [-9.392, 4.483, 17.03], [-4.142, 4.452, 17.041], [-12.834, 4.489, 17.2], [-7.639, 4.456, 17.033], [-2.394, 4.491, 17.042], [-14.615, 2.629, 17.097], [-9.414, 2.637, 17.106], [-4.158, 2.59, 17.178], [-12.861, 2.62, 17.092], [-7.624, 2.593, 17.167], [-2.37, 2.642, 17.131], [-15.52, 3.521, 18.377], [-10.28, 3.572, 18.346], [-5.046, 3.64, 18.345], [-11.953, 3.489, 18.372], [-6.732, 3.634, 18.336], [-1.51, 3.607, 18.363], [-11.117, 0.791, 18.36], [-5.898, 0.748, 18.391], [-0.662, 0.793, 18.381], [-13.74, 5.438, 18.403], [-8.523, 5.39, 18.322], [-3.263, 5.382, 18.356], [-13.733, 1.711, 18.377], [-8.557, 1.674, 18.356], [-3.233, 1.669, 18.373], [-12.856, 2.632, 19.652], [-7.608, 2.623, 19.553], [-2.378, 2.628, 19.612], [-14.624, 2.633, 19.64], [-9.396, 2.625, 19.613], [-4.18, 2.62, 19.564], [-12.833, 4.479, 19.595], [-7.632, 4.487, 19.617], [-2.392, 4.478, 19.661], [-14.627, 4.485, 19.618], [-9.399, 4.474, 19.609], [-4.153, 4.479, 19.653], [-12.022, 1.707, 20.84], [-6.781, 1.705, 20.775], [-1.541, 1.715, 20.818], [-10.228, 1.713, 20.818], [-5.02, 1.707, 20.782], [-15.456, 1.702, 20.826], [-11.999, 5.405, 20.783], [-6.795, 5.4, 20.823], [-1.565, 5.395, 20.883], [-10.231, 5.406, 20.795], [-4.993, 5.393, 20.872], [-15.459, 5.397, 20.823], [-12.903, 0.717, 22.063], [-7.663, 0.835, 22.072], [-2.441, 0.862, 22.1], [-9.336, 0.749, 22.058], [-4.126, 0.868, 22.09], [-14.575, 0.8, 22.089], [-8.511, 3.566, 22.054], [-3.275, 3.519, 22.043], [-13.739, 3.563, 22.075], [-11.116, 2.665, 22.032], [-5.909, 2.61, 22.079], [-0.65, 2.617, 22.113], [-11.123, 4.484, 22.057], [-5.939, 4.441, 22.063], [-0.616, 4.446, 22.08], [-10.24, 5.401, 23.337], [-5.015, 5.362, 23.257], [-15.441, 5.41, 23.328], [-11.994, 5.392, 23.343], [-6.802, 5.414, 23.304], [-1.549, 5.365, 23.268], [-10.218, 1.72, 23.243], [-5.031, 1.68, 23.394], [-15.463, 1.711, 23.405], [-12.022, 1.717, 23.235], [-6.779, 1.718, 23.392], [-1.533, 1.684, 23.402]]}}, {"contact_face": "(110)", "contact_strains_percent": [4.7, 4.7], "area_angstrom2": 43.5, "formula": "B60Ge26Si26Y5", "electron_barrier_eV": 0.87, "hole_barrier_eV": 0.16, "interface_energy_J_per_m2": 0.97, "k_mesh": [6, 4, 1], "largest_force_eV_per_angstrom": 0.059, "relaxation_settled": true, "thickest_mixed_layer_angstrom": 0.0, "contact_atoms": 65, "contact_atoms_over_3.6_angstrom_from_the_semiconductors": 39, "structure_from_the_learned_potential": {"lattice_angstrom": [[0.0, 5.545, 0.0], [-7.841, 0.0, 0.0], [-2.024, -0.015, 38.722]], "species": ["B", "B", "B", "B", "B", "B", "B", "B", "B", "B", "B", "B", "Y", "B", "B", "B", "B", "B", "Si", "Ge", "Si", "Ge", "Ge", "Si", "Ge", "Si", "Si", "Ge", "Si", "Ge", "Si", "Si", "Ge", "Ge", "Si", "Si", "Ge", "Ge", "Si", "Si", "Ge", "Ge", "Si", "Si", "Ge", "Ge", "Si", "Si", "Ge", "Ge", "Si", "Si", "Ge", "Ge", "Si", "Si", "Ge", "Ge", "Ge", "Si", "Ge", "Si", "Si", "Ge", "Si", "Ge", "Ge", "Si", "Ge", "Si", "B", "B", "B", "B", "B", "Y", "B", "B", "B", "B", "B", "B", "B", "B", "B", "B", "B", "B", "B", "B", "Y", "B", "B", "B", "B", "B", "B", "B", "B", "B", "B", "B", "B", "Y", "B", "B", "B", "B", "B", "B", "B", "B", "B", "B", "B", "B", "Y"], "cartesian_positions_angstrom": [[-2.911, 0.693, -15.898], [-5.525, 2.63, -15.962], [-0.284, 4.32, -15.953], [-5.579, 4.487, -15.722], [-0.24, 2.46, -15.728], [-1.519, 5.245, -15.203], [-4.296, 1.704, -15.206], [-6.827, 3.466, -14.886], [-1.552, 1.453, -14.853], [-4.275, 5.501, -14.852], [-2.83, 4.406, -14.387], [-2.994, 2.554, -14.379], [-6.835, 0.699, -14.26], [-1.649, 5.503, -13.496], [-4.187, 1.45, -13.482], [-6.803, 3.445, -13.191], [-3.423, 5.47, -13.162], [-2.402, 1.482, -13.152], [-5.43, 2.471, -12.16], [-0.384, 4.443, -12.116], [-2.021, 2.712, -11.625], [-3.857, 4.22, -11.591], [-5.866, 1.408, -9.963], [-7.839, 5.541, -9.956], [-1.933, 1.368, -9.682], [-3.94, 5.567, -9.674], [-5.893, 2.754, -7.934], [-7.815, 4.183, -7.93], [-1.935, 2.795, -7.793], [-3.932, 4.135, -7.783], [-3.931, 0.011, -5.862], [0.014, -0.014, -5.915], [-5.89, 1.402, -5.918], [-1.944, 1.377, -5.865], [-1.96, 2.772, -3.921], [-5.881, 2.772, -3.921], [-3.921, 4.158, -3.921], [0.0, 4.158, -3.921], [0.0, 0.0, -1.96], [-3.921, 0.0, -1.96], [-1.96, 1.386, -1.96], [-5.881, 1.386, -1.96], [-5.881, 2.772, 0.0], [-1.96, 2.772, 0.0], [0.0, 4.158, 0.0], [-3.921, 4.158, 0.0], [-3.921, 0.0, 1.96], [0.0, 0.0, 1.96], [-5.881, 1.386, 1.96], [-1.96, 1.386, 1.96], [-1.96, 2.772, 3.921], [-5.881, 2.772, 3.921], [-3.921, 4.158, 3.921], [0.0, 4.158, 3.921], [-0.015, -0.017, 5.916], [-3.912, 0.008, 5.862], [-1.95, 1.399, 5.916], [-5.895, 1.375, 5.864], [-3.907, 4.128, 7.781], [-5.907, 2.788, 7.794], [-0.025, 4.174, 7.926], [-1.949, 2.747, 7.934], [-3.902, 5.559, 9.671], [-5.907, 1.357, 9.682], [-0.002, 5.53, 9.95], [-1.972, 1.398, 9.962], [-3.977, 4.208, 11.588], [-5.818, 2.701, 11.623], [-7.457, 4.429, 12.108], [-2.411, 2.461, 12.157], [-5.439, 1.469, 13.15], [-4.415, 5.459, 13.159], [-1.036, 3.432, 13.189], [-3.655, 1.44, 13.479], [-6.189, 5.489, 13.494], [-1.009, 0.684, 14.257], [-4.844, 2.54, 14.375], [-5.006, 4.393, 14.384], [-6.287, 1.438, 14.848], [-3.565, 5.487, 14.852], [-1.015, 3.453, 14.883], [-6.317, 5.231, 15.2], [-3.546, 1.691, 15.202], [-2.261, 4.473, 15.72], [-7.597, 2.445, 15.721], [-7.551, 4.305, 15.952], [-2.314, 2.617, 15.959], [-4.928, 0.684, 15.897], [-1.036, 5.315, 16.792], [-0.981, 1.598, 16.788], [-4.936, 3.455, 16.819], [-4.931, 0.686, 17.613], [-2.402, 4.298, 17.52], [-7.574, 4.443, 17.719], [-7.464, 2.613, 17.526], [-2.281, 2.471, 17.721], [-6.217, 1.678, 18.393], [-6.306, 5.38, 18.554], [-3.552, 1.532, 18.553], [-3.649, 5.231, 18.394], [-1.011, 3.464, 18.501], [-4.931, 2.529, 19.356], [-4.93, 4.376, 19.358], [-1.011, 0.686, 19.361], [-1.011, 3.463, 20.22], [-6.308, 1.53, 20.165], [-3.647, 1.677, 20.324], [-3.559, 5.375, 20.169], [-6.209, 5.228, 20.327], [-2.292, 4.439, 21.002], [-2.399, 2.61, 21.192], [-7.458, 4.295, 21.201], [-7.577, 2.47, 20.998], [-4.932, 0.684, 21.108], [-0.985, 5.312, 21.923], [-1.037, 1.598, 21.927], [-4.928, 3.452, 21.902]]}, "structure_relaxed_in_r2scan": {"lattice_angstrom": [[0.0, 5.545, 0.0], [-7.841, 0.0, 0.0], [-2.018, -0.019, 38.685]], "species": ["B", "B", "B", "B", "B", "B", "B", "B", "B", "B", "B", "B", "Y", "B", "B", "B", "B", "B", "Si", "Ge", "Si", "Ge", "Ge", "Si", "Ge", "Si", "Si", "Ge", "Si", "Ge", "Si", "Si", "Ge", "Ge", "Si", "Si", "Ge", "Ge", "Si", "Si", "Ge", "Ge", "Si", "Si", "Ge", "Ge", "Si", "Si", "Ge", "Ge", "Si", "Si", "Ge", "Ge", "Si", "Si", "Ge", "Ge", "Ge", "Si", "Ge", "Si", "Si", "Ge", "Si", "Ge", "Ge", "Si", "Ge", "Si", "B", "B", "B", "B", "B", "Y", "B", "B", "B", "B", "B", "B", "B", "B", "B", "B", "B", "B", "B", "B", "Y", "B", "B", "B", "B", "B", "B", "B", "B", "B", "B", "B", "B", "Y", "B", "B", "B", "B", "B", "B", "B", "B", "B", "B", "B", "B", "Y"], "cartesian_positions_angstrom": [[-2.911, 0.705, -15.896], [-5.526, 2.627, -15.961], [-0.292, 4.321, -15.957], [-5.568, 4.481, -15.704], [-0.253, 2.465, -15.701], [-1.53, 5.244, -15.217], [-4.292, 1.707, -15.215], [-6.828, 3.47, -14.89], [-1.549, 1.437, -14.836], [-4.274, 5.513, -14.84], [-2.814, 4.402, -14.376], [-3.01, 2.549, -14.375], [-6.835, 0.693, -14.231], [-1.652, 5.509, -13.498], [-4.183, 1.439, -13.487], [-6.806, 3.446, -13.205], [-3.423, 5.462, -13.171], [-2.399, 1.492, -13.161], [-5.412, 2.468, -12.154], [-0.405, 4.444, -12.11], [-2.011, 2.698, -11.613], [-3.85, 4.228, -11.582], [-5.878, 1.417, -9.951], [-7.837, 5.529, -9.937], [-1.927, 1.365, -9.681], [-3.949, 5.575, -9.67], [-5.894, 2.762, -7.918], [-7.817, 4.177, -7.914], [-1.939, 2.793, -7.79], [-3.934, 4.141, -7.783], [-3.93, 0.009, -5.861], [0.013, -0.009, -5.91], [-5.889, 1.398, -5.915], [-1.947, 1.38, -5.864], [-1.96, 2.772, -3.921], [-5.881, 2.772, -3.921], [-3.921, 4.158, -3.921], [0.0, 4.158, -3.921], [0.0, 0.0, -1.96], [-3.921, 0.0, -1.96], [-1.96, 1.386, -1.96], [-5.881, 1.386, -1.96], [-5.881, 2.772, 0.0], [-1.96, 2.772, 0.0], [0.0, 4.158, 0.0], [-3.921, 4.158, 0.0], [-3.921, 0.0, 1.96], [0.0, 0.0, 1.96], [-5.881, 1.386, 1.96], [-1.96, 1.386, 1.96], [-1.96, 2.772, 3.921], [-5.881, 2.772, 3.921], [-3.921, 4.158, 3.921], [0.0, 4.158, 3.921], [-0.013, -0.012, 5.912], [-3.912, 0.006, 5.862], [-1.952, 1.396, 5.915], [-5.894, 1.377, 5.864], [-3.907, 4.135, 7.784], [-5.902, 2.787, 7.793], [-0.024, 4.17, 7.915], [-1.947, 2.756, 7.921], [-3.892, 5.566, 9.674], [-5.914, 1.356, 9.683], [-0.004, 5.52, 9.94], [-1.963, 1.409, 9.954], [-3.99, 4.217, 11.586], [-5.83, 2.686, 11.618], [-7.436, 4.432, 12.115], [-2.428, 2.457, 12.159], [-5.441, 1.48, 13.167], [-4.417, 5.45, 13.176], [-1.034, 3.432, 13.211], [-3.657, 1.427, 13.492], [-6.188, 5.496, 13.503], [-1.005, 0.678, 14.237], [-4.83, 2.536, 14.38], [-5.024, 4.39, 14.384], [-6.291, 1.424, 14.843], [-3.566, 5.5, 14.845], [-1.012, 3.455, 14.896], [-6.311, 5.23, 15.222], [-3.55, 1.692, 15.222], [-2.271, 4.466, 15.712], [-7.588, 2.451, 15.709], [-7.548, 4.307, 15.964], [-2.315, 2.612, 15.969], [-4.929, 0.687, 15.902], [-1.03, 5.322, 16.758], [-0.988, 1.597, 16.758], [-4.932, 3.459, 16.825], [-4.929, 0.686, 17.61], [-2.387, 4.318, 17.51], [-7.586, 4.446, 17.711], [-7.472, 2.598, 17.509], [-2.276, 2.47, 17.712], [-6.229, 1.674, 18.387], [-6.315, 5.363, 18.541], [-3.545, 1.552, 18.541], [-3.63, 5.242, 18.388], [-1.009, 3.454, 18.508], [-4.93, 2.528, 19.346], [-4.93, 4.387, 19.347], [-1.01, 0.683, 19.346], [-1.01, 3.453, 20.185], [-6.315, 1.551, 20.151], [-3.631, 1.673, 20.306], [-3.545, 5.362, 20.152], [-6.23, 5.241, 20.306], [-2.273, 4.444, 20.983], [-2.388, 2.596, 21.185], [-7.473, 4.316, 21.182], [-7.584, 2.468, 20.981], [-4.931, 0.685, 21.083], [-0.987, 5.32, 21.935], [-1.03, 1.594, 21.935], [-4.93, 3.46, 21.868]]}}], "notes_on_the_results": {"notes": ["at hole barriers under 0.13 eV the Fermi level is inside r²SCAN's own valence band, whose holes may hold the barrier up"]}, "run_times": ["structure search with the learned potential PET-MAD, 3 runs (117 to 258 atoms): 668 to 1,426 s each on 16 vCPUs (AMD EPYC).", "r²SCAN relaxation in our DFT code, 3 runs (117 to 258 atoms): 109 to 465 s each on 16 vCPUs (AMD EPYC).", "r²SCAN single point in our DFT code (258 atoms): 876 s on 16 vCPUs (AMD EPYC).", "r²SCAN single point in our DFT code, 2 runs (117 to 258 atoms): 119 to 233 s each on 16 vCPUs (AMD EPYC, Intel Xeon)."]}